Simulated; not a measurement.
{"formula": "PdIrVO6", "space_group": "P-31c", "property": "refractive index and optical absorption", "method": {"name": "r²SCAN by independent particles, moved to HSE06's gap, without excitons, local fields, phonons or spin–orbit coupling", "program": "dft", "known_error": "In our tests on 54 crystals with direct gaps over 1.2 eV, it missed the refractive index measured below the gap by 3% on average, while Abbe numbers were about a quarter too high, and absorption near the edge was often only half the measured."}, "notes": ["The onsets share the error of HSE06's gap. We have no test on such crystals, and in our tests on nine compounds of Pd, Pt or Ir without moments, none an oxide, fluoride or chloride, HSE06 missed the measured gap by 0.3 eV on average, either way.", "Coordinates of k are in the reciprocal axes of the conventional cell.", "The remaining notes are on the crystal's structure and ground state.", "The ground state's two gaps alone don't show whether spin–orbit coupling has inverted the bands.", "With spin–orbit coupling a gap in r²SCAN is usually too narrow, unless the bands are inverted, so it needn't be nearer the real one than the gap without."], "caution": "Some of these results are doubtful; see the notes after them.", "values": {"refractive_index_at_long_wavelengths": 5.37, "electronic_permittivity": 28.9, "refractive_index_at_589_nm": 2.44, "refractive_index_at_589_nm_by_polarisation": {"across c": 2.45, "along c": 2.42}, "birefringence_at_long_wavelengths": 0.566, "birefringence_at_589_nm": 0.023, "abbe_number": null, "onset_of_direct_absorption_at_1_per_μm_eV": 0.83, "onset_above_band_gap_eV": 0.01, "onset_of_direct_absorption_at_10_per_μm_eV": 0.86, "direct_absorption_at_589_nm_per_μm": 75, "efficiency_of_an_ideal_solar_cell_0.5_μm_thick_by_direct_absorption_percent": 26.3}, "structure": {"cell": {"a": 4.865, "c": 8.974}, "sites": [["Pd", "2b", 0, 0, 0], ["Ir", "2c", "1/3", "2/3", 0.25], ["V", "2d", "2/3", "1/3", 0.25], ["O", "12i", 0.0157, 0.3506, 0.6293]], "relaxed_in": "r²SCAN", "starting_structure": "a calculated one from the Alexandria database"}, "ground_state": {"method": "r²SCAN", "program": "dft", "energy_above_hull_meV_per_atom": 92, "magnetic_order": "none"}, "notes_on_the_results": {"notes": ["Every transition is moved up by 0.53 eV, which makes the least direct gap 0.83 eV, as in HSE06. That is also its band gap, to within 0.02 eV.", "The transition across r²SCAN's least direct gap, at a point near k = (0.43, 0.13, 0.03), is weak: its Kane energy 2|p|²/m is 0.36 eV, as a mean over polarisations (0.00 across c and 1.1 along c). No transition at that point up to 3.0 eV higher has a mean Kane energy of 1 eV. But absorption is strong just above that gap, so the transition across the least direct gap doesn't describe the edge.", "The polarisations' onsets lie close together: their spread, from where one reaches 1 per μm to where all do, is 0.07 eV.", "Up to 8 eV, the mean ε₂, smoothed by 0.1 eV, has peaks of 45 at 1.5 eV and 7.8 at 5.1 eV.", "Light of 589 nm lies above the direct gap, so the index there is the real part of a complex one, which we haven't tested and which can change fast with the wavelength. The mean index doesn't rise from 656 nm to 486, where it is 2.97 and 1.56, so it has no Abbe number.", "Sunlight (AM1.5G) offers 53.1 mA/cm² above the band gap of 0.82 eV, of which a film 500 nm thick on a mirror, with no reflection at its front, absorbs 52.8. With only the radiative loss of a perfect absorber with that gap, a film's efficiency would be 26.3%. That is as uncertain as the absorption near the edge.", "The shift exceeds the gap that it corrects, so the strength of the absorption near the edge is uncertain. If p, d or f levels of Ir form a band edge, spin–orbit coupling mixes them, which can brighten a weak or forbidden transition, though not one that parity forbids.", "Spin–orbit coupling, which is left out, narrows the least direct gap by 0.16 eV, and may move the onsets by as much. A solar cell's efficiency could be far from this one.", "The remaining notes are on the crystal's structure and ground state.", "In r²SCAN, a gap as narrow as this crystal's is often half the real one, or less."]}, "run_times": {"this_property": ["HSE06 single point with band energies, 2 runs (18 atoms, 108 k-points): 33 s (bands at 6 k-points) and 77 s (bands at 7 k-points) on 16 vCPUs.", "HSE06 single point (18 atoms, 108 k-points): 65 s on 16 vCPUs (Intel Xeon).", "r²SCAN single point with independent-particle optics (18 atoms, 196 k-points, 159 bands, k·p interpolation between the k-points): 2.6 min on 4 vCPUs (Intel Xeon).", "r²SCAN single point with independent-particle optics (18 atoms, 196 k-points, 1 k-point for the optics, 51 empty bands): 34 s on 4 vCPUs (Intel Xeon).", "Together these used 59 vCPU-minutes."]}}